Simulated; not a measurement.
{"formula": "CaYGaO4", "space_group": "Pnma", "property": "surface energy and band edges", "of": {"face": "(0 1 0)", "termination": "half a plane of Ca, with O at 0.21 Å beneath it as cut"}, "method": {"name": "r²SCAN on a slab, with HSE06 for the band edges that are marked so", "program": "dft", "known_error": "In our tests on ten faces, ionisation energies were on average 0.4 eV off in HSE06 and 0.8 in r²SCAN, and up to 1.1 and 1.7 too low (MgO), and seven faces' affinities 0.3 and 0.4 eV off on average, and up to 0.9 and 1.2; the surface energy is untested."}, "notes": ["The band edges are the crystal's own, and leave out the face's states in the gap.", "The cut leaves half of one plane on each side, and a face that ends in a whole plane can have very different values.", "The cut breaks 10.0 Ca–O (2.31 to 2.41 Å) and 6.7 Y–O (2.28 Å) bonds per nm², for the two new faces together.", "The slab is bare and stoichiometric. A learned potential (PET-OMat) chose its cut and starting positions, from which r²SCAN relaxed it, with its middle held. A reconstruction may have been missed.", "The remaining notes are on the crystal's structure and ground state.", "The gap in r²SCAN is typically 20 to 30% too narrow, by our tests."], "caution": "Some of these results are doubtful; see the notes after them.", "values": {"surface_energy_J_per_m2": 1.36, "ionisation_energy_eV": 5.85, "electron_affinity_eV": 1.55, "ionisation_energy_hse06_eV": 6.57, "electron_affinity_hse06_eV": 1.19, "gap_at_face_eV": 3.37, "filled_surface_states_above_valence_top_eV": 0.65, "empty_surface_states_below_conduction_bottom_eV": 0.28, "tensile_surface_stress_averaged_over_directions_N_per_m": 0.9, "outer_atoms_move_out_from_slab_middle_A": {"Ca": -0.17}}, "structure": {"cell": {"a": 11.355, "b": 6.56, "c": 5.284}, "sites": [["Ca", "4a", 0, 0, 0], ["Y", "4c", 0.2221, 0.25, 0.497], ["Ga", "4c", 0.4032, 0.25, 0.941], ["O", "4c", 0.0525, 0.25, 0.7068], ["O", "4c", 0.3994, 0.25, 0.2826], ["O", "8d", 0.1699, 0.5323, 0.2713]], "relaxed_in": "r²SCAN", "starting_structure": "a calculated one from the Materials Cloud three-dimensional crystals database, as copied in the data set Massive Atomic Diversity", "slab": {"atoms": 84, "thickness_A": 19.7, "surface_cell": {"a": 5.28, "b": 11.35, "gamma": 90.0}}}, "ground_state": {"method": "r²SCAN", "program": "dft", "energy_above_hull_meV_per_atom": 0, "magnetic_order": "none"}, "notes_on_the_results": {"notes": ["Relaxing moves O atoms by up to 1.1 Å, so the values are of a face that has rearranged, and may no longer end as it was cut."]}, "run_times": {"this_property": ["The learned potential PET-OMat, first guess at the structure, which DFT may not use (28 atoms): 12 s on 4 vCPUs (AMD EPYC).", "The learned potential PET-OMat, screening and relaxations of candidate slabs, 4 runs (at most 128 atoms): from 2.1 min (1 face) to 19 min (14 faces) on 16 vCPUs (AMD EPYC), summing to 27 min.", "r²SCAN relaxation in a fixed cell, 6 runs (cell with vacuum): from 17 s (28 atoms, 12 k-points, 6 steps) to 66 s (168 atoms, 3 k-points, 5 steps) on 16 vCPUs (AMD EPYC), summing to 4.0 min.", "r²SCAN single point, 8 runs (cell with vacuum): from 16 s (56 atoms, 6 k-points) to 2.5 min (168 atoms, 8 k-points) on 16 vCPUs (AMD EPYC), summing to 6.5 min.", "r²SCAN single point, 5 runs (28 atoms): from 15 s (48 k-points) to 41 s (64 k-points) on 4 vCPUs (AMD EPYC), summing to 2.4 min.", "r²SCAN single point with band energies, 3 runs (cell with vacuum): from 58 s (56 atoms, 16 k-points, bands at 22 k-points) to 4.2 min (168 atoms, 8 k-points, bands at 10 k-points) on 16 vCPUs (AMD EPYC), summing to 6.7 min.", "r²SCAN single point with band energies, 2 runs (28 atoms, bands at 1 k-point): 12 s (18 k-points) and 12 s (16 k-points) on 4 vCPUs (AMD EPYC).", "HSE06 single point, 4 runs: from 17 s (28 atoms, 18 k-points) to 2.6 min (112 atoms, 2 k-points, cell with vacuum) on 16 vCPUs (AMD EPYC), summing to 5.7 min.", "Together these used 14 vCPU-hours.", "These runs were for 3 cuts of its faces together."]}}